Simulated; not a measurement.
{"formula": "Na2CrO4", "space_group": "Cmcm", "property": "Seebeck coefficient against doping and temperature", "of": {"carriers": "holes"}, "method": {"name": "Boltzmann equation at a constant relaxation time, on HSE06's bands with spin–orbit coupling, as our own script fitted them to its levels and r²SCAN's", "program": "The DFT code and BoltzTraP2 26.3.1", "known_error": "In our only tests with gaps over 1 eV in r²SCAN, on three oxides and TiCoSb, whose gaps reach 2.2 eV, it fell short of all 14 measured coefficients, typically by a third."}, "notes": ["BoltzTraP2 interpolated the bands from 91 k-points that symmetry leaves distinct, and misses further points near the edges by about 2 meV.", "Each mass is that of one parabolic band with as many holes and the same conductivity or Seebeck coefficient.", "The values without an axis are for grains of all orientations side by side.", "While one sign of carrier conducts, the coefficient depends on how the relaxation time changes with energy, and not on its length. The second set of values has scattering in proportion to the density of states, which in doped crystals missed measurements by more, nearly always falling short, and sometimes had the wrong sign.", "Doping only moves the Fermi level in the static crystal's bands, which is crude at 10²¹ per cm³. Phonon drag and polarons are left out, and whether the crystal can be so doped or so heated isn't calculated.", "The remaining notes are on the crystal's structure and ground state.", "In a chromate or an alkali metal's vanadate, the gap in r²SCAN can be too wide, as four were by 15 to 23% in our tests."], "caution": "Some of these results are doubtful; see the notes after them.", "structure": {"cell": {"a": 5.839, "b": 9.152, "c": 7.085}, "sites": [["Na", "4a", 0, 0, 0], ["Na", "4c", 0, 0.3139, 0.25], ["Cr", "4c", 0, 0.6458, 0.25], ["O", "8f", 0, 0.2506, 0.5629], ["O", "8g", 0.2297, 0.5405, 0.25]], "relaxed_in": "r²SCAN", "starting_structure": "a measured one from the Crystallography Open Database"}, "values": {"net_doping_per_cm3": [1e+18, 1e+19, 1e+20, 1e+21], "seebeck_coefficient_microvolt_per_K": {"300 K": [664, 466, 274, 127], "600 K": [781, 583, 386, 202], "900 K": [834, 636, 438, 244]}, "seebeck_coefficient_with_scattering_by_density_of_states_microvolt_per_K": {"300 K": [590, 393, 200, 39], "600 K": [692, 494, 297, 115], "900 K": [756, 558, 360, 169]}, "seebeck_coefficient_by_axis_microvolt_per_K": {"a": {"300 K": [685, 487, 297, 159], "600 K": [809, 611, 414, 225], "900 K": [850, 651, 453, 256]}, "b": {"300 K": [638, 440, 245, 75], "600 K": [730, 532, 335, 149], "900 K": [800, 601, 404, 214]}, "c": {"300 K": [662, 464, 271, 113], "600 K": [766, 568, 371, 184], "900 K": [821, 622, 424, 231]}}, "conductivity_over_relaxation_time_1e18_per_ohm_m_s": {"300 K": [0.0075, 0.075, 0.73, 6.2], "600 K": [0.0054, 0.054, 0.53, 4.8], "900 K": [0.0038, 0.038, 0.38, 3.5]}, "conductivity_over_relaxation_time_by_axis_1e18_per_ohm_m_s": {"a": {"300 K": [0.0098, 0.098, 0.98, 9.7], "600 K": [0.0089, 0.089, 0.88, 8.6], "900 K": [0.007, 0.07, 0.7, 6.7]}, "b": {"300 K": [0.0075, 0.075, 0.72, 4.8], "600 K": [0.0038, 0.038, 0.37, 2.9], "900 K": [0.0022, 0.022, 0.22, 1.9]}, "c": {"300 K": [0.0052, 0.051, 0.51, 4.2], "600 K": [0.0034, 0.034, 0.34, 2.9], "900 K": [0.0023, 0.023, 0.22, 2.0]}}, "fermi_level_below_the_valence_band_top_eV": {"300 K": [-0.13, -0.07, -0.01, 0.08], "600 K": [-0.34, -0.22, -0.1, 0.03], "900 K": [-0.58, -0.4, -0.22, -0.03]}, "conductivity_mass_in_electron_masses": {"300 K": [3.8, 3.8, 3.8, 4.5], "600 K": [5.2, 5.2, 5.3, 5.9], "900 K": [7.3, 7.3, 7.4, 7.9]}, "seebeck_mass_in_electron_masses": {"300 K": [3.7, 3.8, 3.8, 4.9], "600 K": [4.6, 4.6, 4.7, 4.9], "900 K": [4.7, 4.7, 4.7, 4.6]}, "highest_power_factor_over_relaxation_time_1e10_W_per_m_K2_s": {"300 K": 10, "600 K": 20, "900 K": 21}, "doping_at_that_power_factor_per_cm3": {"300 K": 1e+21, "600 K": 1e+21, "900 K": 1e+21}, "seebeck_coefficient_at_that_power_factor_microvolt_per_K": {"300 K": 127, "600 K": 202, "900 K": 244}, "gap_of_these_bands_eV": 4.28}, "ground_state": {"method": "r²SCAN", "program": "dft", "energy_above_hull_meV_per_atom": 0, "magnetic_order": "none"}, "notes_on_the_results": {"notes": ["The bands are r²SCAN's, corrected by a fit to HSE06's own levels at 38 k-points. Near the edges the fit misses a point that is left out of it by about 3 meV, on average.", "The bands have a gap of 4.28 eV, against a gap of 3.12 eV in r²SCAN with spin–orbit coupling.", "Within 0.3 eV of their top, the valence bands have maxima at the zone-boundary point k = (0, 1, 0) (one valley), at the zone-boundary point k = (0, 0, 0.5) (one valley, shared by 2 bands, 0.11 eV lower), at a point near k = (0, 0.5, 0) (2 valleys, 0.18 eV lower), at a point near k = (0, 0.28, 0) (2 valleys, 0.26 eV lower) and further off at other points. Here k is in the reciprocal axes of the conventional cell. Valleys with a barrier of under 15 meV between them count as one.", "The highest power factor is sought among the dopings of 10¹⁷ to 10²¹ per cm³ that give the coefficient the carriers' own sign, and leave the Fermi level within 0.5 eV of the gap. At 300, 600 and 900 K it is still rising at one of those limits."]}, "run_times": {"this_property": ["r²SCAN+SOC single point with band energies, 4 runs (14 atoms, 48 k-points): from 6 s (bands at 3 k-points) to 19 s (bands at 78 k-points) on 16 vCPUs, summing to 42 s.", "Gaussian-process model of a hybrid's correction to the bands, 3 runs: 1 to 2 s each on 4 vCPUs (AMD EPYC), summing to 4 s.", "HSE06+SOC single point with band energies, 2 runs (14 atoms, 3×3×3 k-mesh, light settings): 59 s (bands at 12 k-points) and 60 s (bands at 18 k-points) on 16 vCPUs.", "BoltzTraP2, band interpolation and Boltzmann transport (14 atoms, 11 bands, 91 irreducible k-points): 5 s on 4 vCPUs (AMD EPYC).", "BoltzTraP2, band interpolation and search for valleys (14 atoms, 11 bands, 91 irreducible k-points): 2 s on 4 vCPUs (AMD EPYC).", "Together these used 44 vCPU-minutes."]}}